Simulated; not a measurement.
{"formula": "Tl2CeS2Br2", "space_group": "I4/mmm", "property": "band gap", "method": {"name": "HSE06, without phonons or spin–orbit coupling, but for the values that name the coupling", "program": "dft", "known_error": "In our three tests on gaps that end in an empty f level, HSE06 without spin–orbit coupling lay 0 to 1.1 eV above the measured optical gap."}, "notes": ["The change that spin–orbit coupling makes to the gap is from HSE06 made self-consistent with it.", "In our tests on five halides of Tl or Pb, HSE06's gap with the coupling was 0.4 to 1.0 eV narrower than the measured one.", "Coordinates of k are in the reciprocal axes of the conventional cell.", "The remaining notes are on the crystal's structure and ground state.", "r²SCAN leaves the 4f electron of trivalent Ce at the Fermi level, which can make an insulator a metal. A partly filled 4f shell has several states in r²SCAN, and a calculation can end in one that is up to 0.1 eV per atom above the lowest."], "caution": "The crystal's structure or ground state is in some doubt; see the notes after the results.", "values": {"band_gap_eV": 1.64, "gap_type": "direct", "valence_top_at": "zone-boundary point k = (0.5, 0.5, 0)", "conduction_bottom_at": "zone-boundary point k = (0.5, 0.5, 0)", "least_direct_gap_eV": 1.64, "band_gap_with_spin_orbit_eV": 1.47, "least_direct_gap_with_spin_orbit_eV": 1.47}, "structure": {"cell": {"a": 5.292, "c": 16.461}, "sites": [["Tl", "4e", 0, 0, 0.3758], ["Ce", "2a", 0, 0, 0], ["S", "4c", 0, 0.5, 0], ["Br", "4e", 0, 0, 0.1728]], "relaxed_in": "r²SCAN+rVV10", "starting_structure": "a calculated one from the Alexandria database"}, "ground_state": {"method": "r²SCAN+rVV10", "program": "dft", "energy_above_hull_meV_per_atom": 122, "band_gap_eV": 0.93, "band_gap_with_spin_orbit_eV": 0.82, "magnetic_order": "none"}, "notes_on_the_results": {"notes": ["The valence bands are as high at the zone-boundary point k = (0.5, 0.5, 0.5), to within 0.01 eV.", "The remaining notes are on the crystal's structure and ground state.", "Its Ce comes out tetravalent, with no moment, which is doubtful in a compound without N, O, F or Cl: in our tests Ce was trivalent in all 30 such compounds that had a gap and a measured structure, though most of their formulas ask for that. So the real crystal, if it exists, may have moments on Ce, and then a narrower gap or none, whatever the method's usual error."]}, "run_times": {"this_property": ["HSE06 single point with band energies, 2 runs (7 atoms): 29 s (25 k-points, bands at 2 k-points) and 39 s (75 k-points, bands at 4 k-points) on 16 vCPUs.", "HSE06+SOC single point with band energies (7 atoms, 25 k-points, bands at 2 k-points): 94 s on 16 vCPUs (Intel Xeon).", "Together these used 43 vCPU-minutes."]}}